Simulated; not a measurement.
{"formula": "K3Hg11", "space_group": "Immm", "property": "orbital make-up of the electronic states", "method": {"name": "r²SCAN, with Löwdin's projections of the states", "program": "our DFT code", "known_error": "In our tests on 61 crystals, our DFT code and VASP agreed within 0.05 eV on a centre and 1 point on a share nine times in ten, but another choice of orbitals often changes a share by 10 to 60% of itself, and typically moves a centre by 0.1 eV, or by 0.3 for an early metal's d and 0.7 for a metal's p."}, "notes": ["Our DFT code projects the states on free atoms' orbitals, made orthogonal by Löwdin's method, and our own script averages over energy, so counts and shares are approximate.", "A shell's centre is the mean energy of the middle 80% of its filled states, over all its element's atoms, and its marks are the means around their 10% and 90% points. Its count includes its share of the bonds, so a formally empty shell has one too.", "Energies are from the Fermi level, and states are counted down to −17 eV. A shell may have gaps between its marks, so its centre is a mean and needn't be a level. Weight in a distant band can pull a mark far out, and the centre too.", "Densities of states are of both spins, and are converged to about 5%, except beside narrow peaks and in dips. Those at the Fermi level are averaged over about 0.1 eV, so beside a steep edge they take in its tail.", "The empty d shell of K isn't projected on, though those of Ca, Sr and Ba are. So the other atoms' figures take in part of that weight, and can read up to about a fifth higher than they would beside one of those three.", "These states are calculated without spin–orbit coupling, which would split Hg 5d."], "caution": "Some of these results are doubtful; see the notes after them.", "structure": {"cell": {"a": 5.199, "b": 10.525, "c": 15.074}, "sites": [["K", "2a", 0, 0, 0], ["K", "4i", 0, 0, 0.3018], ["Hg", "2d", 0.5, 0, 0.5], ["Hg", "4h", 0, 0.1954, 0.5], ["Hg", "8l", 0, 0.2886, 0.1384], ["Hg", "8l", 0, 0.3593, 0.3344]], "relaxed_in": "r²SCAN", "starting_structure": "a measured one from the Crystallography Open Database"}, "values": {"filled_shells": {"K 3p": {"electrons_per_atom": 6.0, "centre_eV": -15.35, "lower_mark_eV": -15.6, "upper_mark_eV": -15.2}, "Hg 5d": {"electrons_per_atom": 10.0, "centre_eV": -7.42, "lower_mark_eV": -8.1, "upper_mark_eV": -6.7}}, "states_at_the_fermi_level_per_eV_per_atom": 0.32, "mean_states_per_eV_per_atom_in_ranges_from_the_fermi_level": {"−1.5 to 0 eV": 0.25, "−0.3 to 0 eV": 0.34, "0 to 0.3 eV": 0.37, "0 to 1.5 eV": 0.43}, "shares_at_the_fermi_level_percent": {"Hg 5d": 1, "the rest": 99}, "states_at_the_fermi_level_per_eV_per_atom_of_its_element": {"Hg 5d": 0.004}}, "ground_state": {"method": "r²SCAN", "program": "our DFT code", "energy_above_hull_meV_per_atom": 9, "magnetic_order": "none"}, "notes_on_the_results": {"notes": ["Within 1.5 eV of the Fermi level the density of states, per eV and atom and averaged over about 0.1 eV, is highest (0.49) at +1.30 eV. Within 1.5 eV of the Fermi level it is lowest (0.18) at −1.40 eV.", "The rest of the states lies in shells that aren't named, such as most elements' outer s, or in no orbital, as between the atoms. At the Fermi level it is so large that the named shells are a poor description. Most metals' empty p shells aren't projected on, so their neighbours' counts and shares take in part of that weight.", "The remaining notes are on the crystal's structure and ground state.", "Its volume ends 8% larger than in the measured structure from which it began, which is beyond the usual error."]}, "run_times": {"this_property": ["Our DFT code, r²SCAN single point with density of states (14 atoms, 8×8×8 k-mesh, 14×14×14 k-mesh for the density of states): 2.1 min on 16 vCPUs (AMD EPYC)."]}}